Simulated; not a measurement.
{"formula": "Co", "space_group": "P4_132", "property": "magnetocrystalline anisotropy and orbital moments", "method": {"name": "r²SCAN with spin–orbit coupling, by second variation with a local stand-in for r²SCAN's exchange–correlation kernel in the spins' response", "program": "dft", "known_error": "We haven't tested its orbital moments against measurements."}, "notes": ["Orbital moments are means over a site's atoms, within atomic spheres, in second variation, and positive where parallel to the atom's spin.", "The finest k-mesh has 256 points, with 125 empty bands and a smearing of 0.1 eV.", "An element's sites are numbered as they come in the structure.", "The remaining notes are on the crystal's structure and ground state.", "r²SCAN can give a metal moments that are too large, or that the real one lacks, and can choose the wrong order."], "caution": "The crystal's structure or ground state is in some doubt; see the notes after the results.", "structure": {"cell": {"a": 6.02}, "sites": [["Co", "8c", 0.0558, 0.0558, 0.0558], ["Co", "12d", 0.125, 0.1991, 0.4491]], "relaxed_in": "r²SCAN", "starting_structure": "a calculated one from the Materials Cloud three-dimensional crystals database, as copied in the data set Massive Atomic Diversity"}, "values": {"anisotropy_constant_MJ_per_m3": null, "spin_magnetisation_T": 1.94, "orbital_moments_μB": {"spins along a": {"Co1": 0.067, "Co2": 0.076}}}, "measured": ["Measured on Co (P63/mmc): saturation magnetisation 1.817 T (low-temperature limit).", "Measured on Co (hcp, P63/mmc): saturation magnetisation 1.817 T.", "Measured on Co (P63/mmc): saturation magnetisation 1.817 T (0 K)."], "ground_state": {"method": "r²SCAN", "program": "dft", "energy_above_hull_meV_per_atom": 60, "magnetic_order": "ferromagnetic"}, "notes_on_the_results": {"notes": ["Spin–orbit coupling is added to the collinear state by second variation. In r²SCAN the spin moments within atomic spheres are Co1 1.91, Co2 1.97 μB.", "The crystal and its order are cubic, so to second order in the coupling no direction is favoured. The fourth-order constant that is left isn't calculated. In a metal it is usually some hundredths of a MJ/m³, but can be much more where an atom has a large orbital moment.", "The remaining notes are on the crystal's structure and ground state.", "The crystal lies 60 meV per atom above another structure of this formula, one from the Materials Project in space group Im-3m.", "Another structure of this formula, a measured one (COD 9010968) in space group Fm-3m, lies 54 meV per atom below the crystal."]}, "run_times": {"this_property": ["r²SCAN single point with force-theorem magnetic anisotropy (20 atoms, 256 k-points, spin-polarised): 91 s on 16 vCPUs (AMD EPYC)."]}}